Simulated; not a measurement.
{"formula": "RuSbAs", "space_group": "Pmn2_1", "property": "piezoelectric response", "method": {"name": "r²SCAN, from the Berry phases and stresses of strained cells, the Born charges and the vibrations at Γ, at 0 K", "program": "dft", "known_error": "In our tests of r²SCAN on three crystals like wurtzite, d₃₃ was 2 to 20% from the measured one, and a soft crystal's coefficients, or those whose electrons' and atoms' parts largely cancel, can be much further off."}, "notes": ["The coefficients are the independent ones of one domain, in Voigt's notation, with x along a and y in the plane of a and b. e is for a held strain, and d for a free crystal. Both change sign in the inverted crystal.", "The values leave out spin–orbit coupling."], "caution": "Some of these results are doubtful; see the notes after them.", "structure": {"cell": {"a": 3.114, "b": 6.466, "c": 5.705}, "sites": [["Ru", "2a", 0, 0.2333, 0], ["Sb", "2a", 0, 0.616, 0.1622], ["As", "2a", 0, 0.8903, 0.8082]], "relaxed_in": "r²SCAN", "starting_structure": "a calculated one from the Open Quantum Materials Database"}, "values": {"largest_longitudinal_e_C_per_m2": 0.12, "largest_longitudinal_d_pC_per_N": 0.7, "largest_shear_d_pC_per_N": 0.9, "size_of_hydrostatic_d_pC_per_N": 0.2, "largest_longitudinal_g_mV_m_per_N": 2.6, "largest_thickness_coupling_k2_percent": 0.0, "largest_shear_thickness_coupling_k2_percent": 0.0, "largest_clamped_film_e31f_C_per_m2": 0.13, "largest_harvesting_figure_GPa": 0.06, "e_C_per_m2": {"e15": 0.04, "e24": 0.06, "e31": -0.08, "e32": -0.09, "e33": 0.12}, "d_pC_per_N": {"d15": 0.4, "d24": 0.5, "d31": -0.5, "d32": -0.4, "d33": 0.7}, "elastic_constants_GPa": {"C11": 234, "C12": 39.1, "C13": 90.8, "C22": 332, "C23": 95.5, "C33": 281, "C44": 132, "C55": 119, "C66": 63.3}}, "ground_state": {"method": "r²SCAN", "program": "dft", "energy_above_hull_meV_per_atom": 27, "magnetic_order": "none"}, "notes_on_the_results": {"notes": ["The longitudinal e is largest in size along c, at +0.12 C/m². Of that, +0.16 comes from the electrons with the atoms held, and −0.04 from the atoms' shifts.", "A plate's most nearly longitudinal thickness vibration has a coupling k² of under 0.1%, however the plate is cut. A shear thickness vibration's k² is under 0.1% in any cut.", "In a film that its substrate holds in the plane, the transverse coefficient e₃₁,f, which is the charge on its faces for a stretch in the plane, is up to 0.13 C/m² in size, with the film's normal along c. With that normal, e₃₁,f is −0.13 C/m² for a stretch along (x, y, z) = (0.00, 1.00, 0.00), against −0.11 for one across that. Of the −0.13, +0.01 comes from the electrons with the atoms held, and −0.14 from the atoms' shifts, to which the vibration at 202 cm⁻¹ (42% Ru, 36% Sb and 22% As, by kinetic energy) gives −0.51. The harvesting figure e₃₁,f²/ε is up to 0.06 GPa, with the normal along c, where the film's relative permittivity is 31.4.", "In size, the largest longitudinal d is 0.7 pC/N, along c. The largest voltage coefficient g of a plate with electrodes on its faces, which is d over the free crystal's permittivity, both along its normal, is 2.6 mV m/N, along c. The largest shear coefficient of any cut is 0.9 pC/N in size, with the field along (x, y, z) = (0.64, 0.00, 0.77), and the shear in a plane that contains the field. The hydrostatic coefficient, which is the polarisation that an equal pressure on all sides gives, is 0.2 pC/N in size. For a field along the polar axis, in whichever sense gives the larger result, the least of the three principal strain coefficients is −0.5 pC/N. That is no further from zero than its error of 0.8 pC/N, so its sign isn't settled.", "The remaining notes are on the crystal's structure and ground state.", "In r²SCAN, a gap as narrow as this crystal's is often half the real one, or less."]}, "run_times": {"this_property": ["r²SCAN DFPT Γ-point phonons, permittivity and Born charges with their ground state (6 atoms, 360 k-points, 1,224-point k-mesh for the density and further k-points of its own for the field's response): 2.8 min on 16 vCPUs (Intel Xeon).", "r²SCAN single point with Berry-phase polarisation, 7 runs (6 atoms, 840 k-points): 34 to 59 s each on 4 vCPUs (Intel Xeon), summing to 4.7 min.", "Together these used 63 vCPU-minutes."]}}